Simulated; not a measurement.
{"title": "Diffusion of Zn through C49 TiSi₂, by Si vacancies", "series": ["Guests in C49 TiSi₂, on the Si site", "Zn in silicides, on a non-metal's site"], "method": "Plane-wave PAW DFT in our DFT code, in a neutral periodic cell of the ideal crystal, of fixed size, at 0 K, with no zero-point energy or spin–orbit coupling. The learned potential PET-OMat-S 1.0 proposed starting structures, and gives none of the values. r²SCAN relaxed them with quicker settings: a 2×2×2 k-mesh, a smearing of 0.2 eV, coarser grids, larger cores for a host's late metals, and plane waves that fade out around 390 eV. r²SCAN's energies are single points at those structures, on a 5×5×5 mesh (interpolated from a coarser one) with that cutoff at 390 eV and a search for lower electronic and magnetic states, and are extrapolated from a smearing of 0.1 eV to none. PBEsol, RPBE and optB86b-vdW gave single points on the coarse mesh, with spin only where r²SCAN has moments and with those structures stretched to each one's own lattice, and take r²SCAN's correction for the mesh.", "search": "The potential found 29 forms and tried 69 paths between them. r²SCAN then made 22 relaxations, screened the saddles that could matter by single points, and made 9 climbing-image elastic bands, from bent starts. No saddle's vibrations were calculated. The search allows one vacancy, within 4.8 Å of the guest, and at most one host atom on a wrong site, so it leaves out clusters of vacancies. This is diffusion through the perfect lattice, while in a real film grain boundaries are often much faster.", "definitions": "The migration barrier is the highest saddle of the lowest path found on which the guest can travel without end, over the defect's lowest form. The pair has to travel as a whole, so the vacancy must also get round the guest, or leave it and come back. A binding energy is positive where the two attract. The activation energies are the highest saddle over the lone guest on its site, with and without the cost of making the vacancy, and hold at low temperature while few guests are paired. But where a vacancy costs less than the binding energy, most guests on these sites are paired in equilibrium, so the one with equilibrium vacancies counts from the pair, and equals the migration barrier. Clusters aren't allowed for. A guest that prefers another sort of site has to pay that difference too. A removed host atom goes to a reservoir at either of two limits. Each is where the host meets that pure element (hexagonal close-packed Ti; diamond-cubic Si) or, if that comes first, where the other element's vacancies cost nothing. Each method has its own limits, which are named as in r²SCAN. These are outer bounds, which ignore antisites, the host's other compounds and any that the guest would form. A relaxation volume is by how much the defect would swell the crystal at a fixed shape (which the bulk modulus also assumes), and directions are on the conventional cell's three axes.", "known_errors": "Against measurements, the main method's activation energies with equilibrium vacancies, taken at a pure element's chemical potential or midway between the two and not at these records' narrower limits, were 51% off on average (2.25 eV, and at worst 101% too high, for Mo in MoSi₂) for 10 cases in TiC, ZrC, NbC, NiAl, MoSi₂, TiSi₂, CoSi₂ and TiN, and 9 were too high. That misses our mark for the values. The other functionals erred alike. The cell's size and the search's limits explain a part. The rest, which wasn't tested, is probably that real samples are off stoichiometry, and diffuse by clusters of defects or along boundaries. So diffusion in a real film may be many decades faster. The barrier wasn't checked apart from the other terms. In tests, a final mesh 1.6 times as dense moved 9 barriers by 0.01 eV on average (0.4% of their size, and 0.03 eV at most), and 21 vacancies' formation energies by 0.03 eV on average (1.4% of their size, and 0.13 eV at most). Cells of twice the size moved 14 barriers by 0.09 eV on average (3.0% of their size, and 0.39 eV at most), and 12 vacancies' formation energies by 0.07 eV on average (2.3% of their size, and 0.29 eV at most). VASP in our DFT code's place moved 7 barriers by 0.01 eV on average (0.3% of their size, and 0.02 eV at most), and 4 vacancies' formation energies by 0.01 eV on average (0.3% of their size, and 0.02 eV at most). The search can miss a lower path or form. Of 53 routes that a test searched again, twice as hard and with other potentials, 4 ended with a saddle or a resting form over 0.1 eV lower, and 2 with one that much higher, by up to 23% of the barrier. Binding energies are less sure in proportion. The denser mesh moved 7 of them by 0.03 eV on average (9% of their size, and 0.06 eV at most), and the larger cells moved 10 by 0.04 eV (10%, and 0.14 eV at most).", "host": {"name": "C49 TiSi₂", "structure": "ZrSi₂ type (C49)", "space_group": "Cmcm (63)", "r²SCAN lattice constants, Å": [3.527, 13.514, 3.565], "r²SCAN bulk modulus, GPa": 139, "supercell": "120 sites, at least 13.2 Å from their images", "formation energy, eV per atom": {"r²SCAN": -0.55, "PBEsol": -0.67, "RPBE": -0.52, "optB86b-vdW": -0.57}, "r²SCAN mean Bader charges, e": {"Ti": 1.25, "Si": -0.62}, "r²SCAN chemical potentials, in eV from the pure elements'": {"Ti-rich (where Si vacancies cost nothing)": {"Ti": -0.25, "Si": -0.71}, "Si-rich": {"Ti": -1.66, "Si": 0.0}}}, "values": {"migration barrier, eV": {"r²SCAN": 0.9, "PBEsol": 0.68, "RPBE": 0.73, "optB86b-vdW": 0.67}, "vacancy's formation energy, eV": {"against pure Si": {"r²SCAN": 0.71, "PBEsol": 1.14, "RPBE": 0.69, "optB86b-vdW": 0.88}, "Ti-rich (where Si vacancies cost nothing)": {"r²SCAN": 0.0, "PBEsol": 0.14, "RPBE": 0.0, "optB86b-vdW": 0.03}, "Si-rich": {"r²SCAN": 0.71, "PBEsol": 1.14, "RPBE": 0.69, "optB86b-vdW": 0.88}}, "activation energy with equilibrium vacancies, eV": {"Ti-rich (where Si vacancies cost nothing)": {"r²SCAN": 1.05, "PBEsol": 0.95, "RPBE": 0.86, "optB86b-vdW": 0.82}, "Si-rich": {"r²SCAN": 1.75, "PBEsol": 1.96, "RPBE": 1.54, "optB86b-vdW": 1.67}}, "binding energy of the lowest pair, eV": {"r²SCAN": -0.15, "PBEsol": -0.14, "RPBE": -0.12, "optB86b-vdW": -0.12}, "activation energy at a fixed concentration of vacancies, eV": {"r²SCAN": 1.05, "PBEsol": 0.82, "RPBE": 0.86, "optB86b-vdW": 0.79}, "the path's highest hop that moves the guest": {"in which": "the guest moves 2.18 Å", "its top over the lowest pair, eV": {"r²SCAN": 0.74, "PBEsol": 0.6, "RPBE": 0.57, "optB86b-vdW": 0.55}}, "directions": "That barrier is for travel along [1 0 0] or any equivalent. A vacancy that goes further than 4.8 Å from the guest wasn't tried, and might open more directions at that barrier.", "migration barrier within the (0 1 0) plane or any equivalent (an upper bound), eV": {"r²SCAN": 0.91, "PBEsol": 0.69, "RPBE": 0.75, "optB86b-vdW": 0.68}, "migration barrier in all three dimensions (an upper bound), eV": {"r²SCAN": 2.0, "PBEsol": 1.93, "RPBE": 1.86, "optB86b-vdW": 1.88}, "agreement": "r²SCAN, PBEsol, RPBE and optB86b-vdW put the migration barrier from 0.67 to 0.90 eV, a spread of 26% of r²SCAN's value."}, "rates": {"about": "Each is log₁₀ of a rate in s⁻¹, as ν exp(−E/kT) with that functional's energy. ν is 4.4 THz, the frequency in a sine-shaped well of the limiting hop's r²SCAN height, length and mass. That leaves out the entropy and the number of equivalent hops, which can add two or more decades, and an error of 0.1 eV is 0.75 decades at 400 °C.", "one pair's passages over the highest saddle": {"100 °C": {"r²SCAN": 0.5, "PBEsol": 3.5, "RPBE": 2.7, "optB86b-vdW": 3.6}, "400 °C": {"r²SCAN": 5.9, "PBEsol": 7.6, "RPBE": 7.1, "optB86b-vdW": 7.6}, "800 °C": {"r²SCAN": 8.4, "PBEsol": 9.5, "RPBE": 9.2, "optB86b-vdW": 9.5}}}, "the lowest form, in r²SCAN": {"form": "The guest is on a site of Si, 0.01 Å from its centre. Empty site: Si (4.7 Å from the guest).", "guest's nearest atoms' distances, Å": {"Si": [2.5, 2.5, 2.51, 2.51, 3.05, 3.05, 3.09, 3.11], "Ti": [2.71, 2.72, 2.72, 2.73]}, "guest's Bader charge, e": -0.15, "guest's Bader volume, Å³": 13.4, "guest's moment, μB": 0.0, "relaxation volume, Å³": -2.1, "atoms around the guest (x y z from it, Å)": "Si 1.76 0.02 -1.77; Si -1.76 0.03 1.77; Si 1.76 0.02 1.78; Si -1.78 0.08 -1.78; Ti -1.79 2.04 0.04; Ti 0.00 -2.01 -1.83; Ti 1.81 2.03 0.00; Ti -0.01 -2.01 1.84; Si -1.73 -2.51 0.00; Si 1.73 -2.51 0.01; Si 0.01 2.53 1.77; Si -0.05 2.56 -1.76"}, "the highest saddle, in r²SCAN": {"on a hop in which": "an atom of Si moves 2.26 Å", "that atom's nearest atoms' distances, Å": {"Ti": [2.46, 2.46], "Si": [2.68, 2.7, 2.73, 2.78, 2.79], "Zn": [2.7]}, "guest's nearest atoms' distances, Å": {"Si": [2.47, 2.51, 2.58, 2.7, 2.94, 2.98, 3.13, 3.17], "Ti": [2.71, 2.71, 2.76, 2.78]}, "guest's Bader charge, e": -0.11, "guest's Bader volume, Å³": 13.8, "guest's moment, μB": 0.0, "relaxation volume, Å³": -3.5, "atoms around the guest (x y z from it, Å)": "Si 1.67 0.04 -1.82; Si -1.78 0.03 1.78; Si -1.82 0.04 -1.82; Si 0.78 0.02 2.58; Ti -0.13 -2.09 1.72; Ti 1.73 2.09 -0.11; Ti -0.09 -1.99 -1.90; Ti -1.89 2.05 -0.07; Si 1.65 -2.43 -0.06; Si -0.05 2.44 1.71; Si -1.84 -2.52 -0.09; Si -0.08 2.58 -1.84; Si 3.37 0.02 -0.01"}, "path": {"about": "Energies here are r²SCAN's with the quicker settings, over form A, which is the lowest with the final ones. These hops can be repeated without end, and each round advances the guest by 1.76 Å along [1 0 0] on average.", "forms": {"A": {"energy, eV": 0.0, "form": "The guest is on a site of Si, 0.01 Å from its centre. Empty site: Si (4.7 Å from the guest)."}, "B": {"energy, eV": 0.3, "form": "The guest is on a site of Si, 0.01 Å from its centre. Empty site: Si (3.6 Å from the guest)."}, "C": {"energy, eV": 0.34, "form": "The guest is on a site of Si, 0.16 Å from its centre. Empty site: Si (2.3 Å from the guest)."}}, "hops": [{"from": "B", "to": "C", "in which": "an atom of Si moves 2.26 Å", "top, eV": 0.89}, {"from": "C", "to": "C", "in which": "the guest moves 2.18 Å", "top, eV": 0.73}, {"from": "C", "to": "B", "in which": "an atom of Si moves 2.26 Å", "top, eV": 0.89}]}, "run_times": ["r²SCAN relaxation of the perfect supercell, in our DFT code (120 atoms): 64 s on 16 vCPUs (AMD EPYC).", "r²SCAN single points at the full cutoff, on the fine mesh with a search for lower electronic states, and on the coarse mesh, in our DFT code, 10 runs (119 to 120 atoms): 25 to 37 s each on one H100.", "single points in PBEsol, RPBE, optB86b-vdW, in our DFT code, 4 runs (119 to 120 atoms): 9 to 32 s each on one H100.", "relaxations of a reference crystal or molecule in each functional, in our DFT code, 8 runs (2 to 8 atoms): 5 to 69 s each on 8 vCPUs (AMD EPYC).", "a search for forms and paths with the learned potential PET-OMat-S 1.0, which only proposes structures (119 atoms): 556 s on 8 vCPUs (AMD EPYC).", "a stretch of the search for the lowest path, which is many r²SCAN relaxations and elastic bands, in our DFT code (119 atoms): 172 s on one H100.", "a search for single sites' forms with the learned potential PET-OMat-S 1.0, which only proposes structures, 2 runs (119 to 120 atoms): 78 to 196 s each on 4 vCPUs (AMD EPYC, Intel Xeon).", "r²SCAN relaxations of one site, in our DFT code, 2 runs (119 to 120 atoms): 132 to 323 s each on 8 vCPUs (AMD EPYC)."]}